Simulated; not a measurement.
{"formula": "NaNiUS3", "space_group": "Cmcm", "property": "magnetic ground state among collinear orders", "method": {"name": "r²SCAN", "program": "dft", "known_error": "On compounds of Ce, Yb and the actinides in our tests, it told rightly whether a magnet has a net moment or is an antiferromagnet in 29 of 41, and gave moments to 30 of 43 that have no magnetic order. Its competing phases and elements may have used any of our builds. Put on one zero, their energies agreed within 0.13 meV per atom in nine of ten, but about one magnetic run in fifty ended in another state."}, "notes": ["The moments are spins alone, and a site's is that within a sphere whose radius is about 0.4 of its atom's shortest bond.", "A label such as S1 counts that element's sites, in the structure's order.", "The values with spin–orbit coupling rest on a further run, with no atom moved and the spins started along c. All the others leave it out. A small change in an actinide's spin doesn't show that the coupling matters little.", "The polarisation is averaged over about 0.1 eV.", "A partly filled 5f shell has several states in r²SCAN, and a calculation can end in one that is up to 0.1 eV per atom above the lowest, with another gap and another ranking of the magnetic orders.", "The moments on uranium are the spins alone, without the orbital moment, which opposes the spin and is usually as large or larger. The real moments on uranium, and their order, may be quite different, or they may vanish.", "Without a U, r²SCAN can turn an insulating sulfide or selenide with moments into a metal, as r²SCAN did GaV₄S₈ in our tests, though most such metals had no gap in HSE06 either.", "r²SCAN can give a metal moments that are too large, or that the real one lacks, and can choose the wrong order."], "caution": "Some of these results are doubtful; see the notes after them.", "values": {"magnetic_order": "ferrimagnetic", "kind_of_order_is_decided_in_this_method": false, "net_moment_μB_per_formula_unit": 1.0, "magnetisation_T": 0.093, "site_moments_μB": {"Ni": -0.69, "U": 1.72, "S1": -0.1, "S2": -0.07}, "spin_polarisation_at_fermi_level_percent": 100, "whole_band_gap_of_the_insulating_spin_eV": 1.38, "with_spin_orbit": {"sizes_of_spin_moments_μB": {"Ni": 0.64, "U": 1.57}, "net_spin_moment_μB_per_formula_unit": 0.91}, "without_it_on_the_same_k_points": {"sizes_of_spin_moments_μB": {"Ni": 0.69, "U": 1.72}, "net_spin_moment_μB_per_formula_unit": 1.0}, "list_of_orders": [{"order": "the ground state's order (spins opposed in all of the Ni–U pairs at 3.21 Å, none of the U–U pairs at 3.85 Å, none at 5.10 Å, all of the Ni–U pairs at 6.56 Å and none of the U–U pairs at 6.64 Å)", "energy_meV_per_magnetic_atom": 0}, {"order": "spins opposed in all of the Ni–U pairs at 3.21 Å, none of the U–U pairs at 3.85 Å, none at 5.10 Å, none of the Ni–U pairs at 6.56 Å and all of the U–U pairs at 6.64 Å", "energy_meV_per_magnetic_atom": 0.2}, {"order": "spins opposed in all of the U–U pairs at 3.85 Å, all at 5.10 Å and half at 6.64 Å (no moment on Ni)", "energy_meV_per_magnetic_atom": 23}]}, "structure": {"cell": {"a": 3.852, "b": 12.714, "c": 10.196}, "sites": [["Na", "4c", 0, 0.2505, 0.25], ["Ni", "4c", 0, 0.5247, 0.25], ["U", "4a", 0, 0, 0], ["S", "4c", 0, 0.9289, 0.25], ["S", "8f", 0, 0.3666, 0.5757]], "relaxed_in": "r²SCAN", "starting_structure": "a calculated one from the Open Quantum Materials Database"}, "ground_state": {"method": "r²SCAN", "program": "dft", "energy_above_hull_meV_per_atom": 10}, "notes_on_the_results": {"notes": ["By their coarse meshes of k-points, the list's energies can be several meV off.", "The magnetic order is undecided, since the lowest states are too close to rank with confidence. One of them has opposed spins and no net moment, and the values are for another. Spins are opposed in all of the Ni–U pairs at 3.21 Å and in none of the Ni–Ni pairs at 3.85 Å. The pairs that S bridges at over 140° are U–S–U at 5.10 Å (141°), all parallel.", "This is the lowest state found from 14 collinear starts. The list's distances and energies, per Ni or U atom, are from rougher runs with fewer k-points, on the structure relaxed from parallel spins. Some spins of a parallel start turned over by themselves, so there is no relaxed parallel state to compare with. The list leaves out further states, from +31 up.", "It is a half-metal, with its gap in the minority spin. r²SCAN puts the filled 5f levels of uranium too high and the empty ones too low, which can close a gap, and then makes its magnetic order and spin polarisation unreliable."]}}